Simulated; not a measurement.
{"formula": "K2LiTiP2", "space_group": "Ibam", "property": "electric field gradients and quadrupole couplings", "method": {"name": "r²SCAN", "program": "dft", "known_error": "In our tests on 74 crystals, none a known magnet or with a U, 83 quadrupole couplings lay typically 10% from the measured ones, but small ones can be far off, and in four salts with nearly degenerate d orbitals Fe's Mössbauer splittings were mostly 1.6 to 3 times too large."}, "notes": ["The gradients are for atoms at rest. Vzz is the tensor's principal value of largest size. A coupling is the size of eQVzz/h, for the isotope's tabulated quadrupole moment Q (Stone, IAEA, INDC(NDS)-0833, 2021).", "The gradients are those of the magnetic state, whose order, uneven filling of the orbitals or slight distortion can give a site a gradient or an asymmetry that the structure's symmetry forbids. Where it makes a site's atoms differ, the largest is given. An NQR line leaves out the hyperfine field of that order, which would split it.", "The remaining notes are on the crystal's structure and ground state.", "r²SCAN can choose the wrong magnetic order, or give one to a crystal that really has none."], "caution": "Some of these results are doubtful; see the notes after them.", "values": {"sites": {"K": {"Vzz_1e21_V_per_m2": -0.41, "asymmetry": 0.25, "isotope": "39K", "quadrupole_coupling_size_MHz": 0.591, "highest_NQR_line_MHz": 0.299}, "Li": {"Vzz_1e21_V_per_m2": 0.124, "asymmetry": 0.9, "isotope": "7Li", "quadrupole_coupling_size_MHz": 0.12, "highest_NQR_line_MHz": 0.068}, "Ti": {"Vzz_1e21_V_per_m2": -4.41, "asymmetry": 0.73, "Vzz_axis": "along c", "isotope": "49Ti", "quadrupole_coupling_size_MHz": 26.3, "highest_NQR_line_MHz": 5.32}, "P": {"Vzz_1e21_V_per_m2": 3.31, "asymmetry": 0.36}}}, "structure": {"cell": {"a": 6.291, "b": 14.675, "c": 6.199}, "sites": [["K", "8j", 0.2173, 0.1772, 0], ["Li", "4a", 0, 0, 0.25], ["Ti", "4b", 0.5, 0, 0.25], ["P", "8j", 0.2248, 0.4117, 0]], "relaxed_in": "r²SCAN", "starting_structure": "a guess, made by putting other elements into another crystal's structure, and relaxing or resizing it with learned potentials"}, "ground_state": {"method": "r²SCAN", "program": "dft", "energy_above_hull_meV_per_atom": 0, "magnetic_order": "antiferromagnetic", "kind_of_order_is_decided_in_this_method": false}, "notes_on_the_results": {"notes": ["Where the asymmetry is near 1, Vzz's sign and axis say little.", "The remaining notes are on the crystal's structure and ground state.", "The magnetic order is undecided, since the lowest states are too close to rank with confidence.", "Without a U, the gap in r²SCAN of a compound with moments on an open d shell can be several times too narrow."]}, "run_times": {"this_property": ["r²SCAN single point with electric field gradients (24 atoms, 108 k-points, spin-polarised): 48 s on 16 vCPUs (Intel Xeon)."]}}